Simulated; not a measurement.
{"formula": "La2In3Ga", "space_group": "Pmm2", "property": "orbital make-up of the electronic states", "method": {"name": "r²SCAN, with Löwdin's projections of the states", "program": "our DFT code", "known_error": "In our tests on 61 crystals, our DFT code and VASP agreed within 0.05 eV on a centre and 1 point on a share nine times in ten, but another choice of orbitals often changes a share by 10 to 60% of itself, and typically moves a centre by 0.1 eV, or by 0.3 for an early metal's d and 0.7 for a metal's p."}, "notes": ["Our DFT code projects the states on free atoms' orbitals, made orthogonal by Löwdin's method, and our own script averages over energy, so counts and shares are approximate.", "A shell's centre is the mean energy of the middle 80% of its filled states, over all its element's atoms, and its marks are the means around their 10% and 90% points. Its count includes its share of the bonds, so a formally empty shell has one too.", "Energies are from the Fermi level, and states are counted down to −12 eV, or −17 for La 5d, In 5s, In 5p, Ga 4s and Ga 4p. A shell may have gaps between its marks, so its centre is a mean and needn't be a level. Weight in a distant band can pull a mark far out, and the centre too.", "Densities of states are of both spins, and are converged to about 5%, except beside narrow peaks and in dips. Those at the Fermi level are averaged over about 0.1 eV, so beside a steep edge they take in its tail.", "The rest of the states lies in shells that aren't named, such as most elements' outer s, or in no orbital, as between the atoms. Most metals' empty p shells aren't projected on, so their neighbours' counts and shares take in part of that weight.", "The d shell of La is wide enough to take in part of the neighbours' states, so its weight in the filled states and at the Fermi level can be too high.", "The f shell of La is empty in the free atom, so its count is mixed in from other states, and its weight in the filled states and at the Fermi level depends much on the projection.", "These states are calculated without spin–orbit coupling, which would split In 5p."], "caution": "The crystal's structure or ground state is in some doubt; see the notes after the results.", "values": {"filled_shells": {"La 5d": {"electrons_per_atom": 2.0, "centre_eV": -1.56, "lower_mark_eV": -6.0, "upper_mark_eV": -0.2}, "La 4f": {"electrons_per_atom": 0.1, "centre_eV": -1.25, "lower_mark_eV": -4.1, "upper_mark_eV": -0.2}, "In 5s": {"electrons_per_atom": 1.0, "centre_eV": -6.08, "lower_mark_eV": -8.0, "upper_mark_eV": -3.1}, "In 5p": {"electrons_per_atom": 2.2, "centre_eV": -2.19, "lower_mark_eV": -6.2, "upper_mark_eV": -0.5}, "Ga 4s": {"electrons_per_atom": 1.0, "centre_eV": -6.64, "lower_mark_eV": -8.2, "upper_mark_eV": -3.4}, "Ga 4p": {"electrons_per_atom": 2.3, "centre_eV": -2.18, "lower_mark_eV": -6.0, "upper_mark_eV": -0.5}}, "states_at_the_fermi_level_per_eV_per_atom": 0.47, "mean_states_per_eV_per_atom_in_ranges_from_the_fermi_level": {"−1.5 to 0 eV": 0.74, "−0.3 to 0 eV": 0.57, "0 to 0.3 eV": 0.45, "0 to 1.5 eV": 0.57}, "shares_at_the_fermi_level_percent": {"La 5d": 62, "In 5p": 22, "Ga 4p": 7, "La 4f": 4, "In 5s": 1, "Ga 4s": 1, "the rest": 2}, "states_at_the_fermi_level_per_eV_per_atom_of_its_element": {"La 5d": 0.88, "La 4f": 0.061, "In 5s": 0.013, "In 5p": 0.2, "Ga 4s": 0.018, "Ga 4p": 0.21}}, "structure": {"cell": {"a": 4.524, "b": 4.65, "c": 8.065}, "sites": [["La", "1a", 0, 0, 0], ["La", "1b", 0, 0.5, 0.4821], ["In", "1c", 0.5, 0, 0.3166], ["In", "1c", 0.5, 0, 0.6584], ["In", "1d", 0.5, 0.5, 0.8368], ["Ga", "1d", 0.5, 0.5, 0.1607]], "relaxed_in": "r²SCAN", "starting_structure": "a calculated one from the Alexandria database"}, "ground_state": {"method": "r²SCAN", "program": "our DFT code", "energy_above_hull_meV_per_atom": 39, "magnetic_order": "none"}, "notes_on_the_results": {"notes": ["Within 1.5 eV of the Fermi level the density of states, per eV and atom and averaged over about 0.1 eV, is highest (1.45) at +1.35 eV. Within 1.5 eV of the Fermi level it is lowest (0.15) at +0.90 eV.", "The remaining notes are on the crystal's structure and ground state.", "The crystal's relaxation moved far from the starting structure."]}, "run_times": {"this_property": ["Our DFT code, r²SCAN single point with density of states (6 atoms, 320 k-points, 1,680-point k-mesh for the density of states): 38 s on 16 vCPUs (AMD EPYC)."]}}